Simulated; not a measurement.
{"formula": "Cs3Ag2F9", "space_group": "P-3m1", "property": "magnetic ground state among collinear orders", "method": {"name": "r²SCAN", "program": "dft", "known_error": "On insulators without a U in our tests, it told rightly whether a magnet has a net moment or is an antiferromagnet in 124 of 135, missed measured ordered moments by 0.4 μB on average, and gave an order to 9 of 22 that really have none. Its competing phases and elements may have used any of our builds. Put on one zero, their energies agreed within 0.13 meV per atom in nine of ten, but about one magnetic run in fifty ended in another state."}, "notes": ["The moments are spins alone, and a site's is that within a sphere whose radius is about 0.4 of its atom's shortest bond.", "A label such as F2 counts that element's sites, in the structure's order."], "caution": "Some of these results are doubtful; see the notes after them.", "values": {"magnetic_order": "antiferromagnetic", "kind_of_order_is_decided_in_this_method": true, "net_moment_μB_per_formula_unit": 0.0, "site_moments_μB": {"Ag": [0.76, -0.76], "F2": [0.23, -0.23]}, "list_of_orders": [{"order": "the ground state's order (spins opposed in all of the Ag–Ag pairs at 4.26 Å and all at 6.69 Å)", "energy_meV_per_magnetic_atom": -208}, {"order": "spins opposed in all of the Ag–Ag pairs at 4.26 Å and none at 6.69 Å", "energy_meV_per_magnetic_atom": -208}, {"order": "spins opposed in 2/3 of the Ag–Ag pairs at 4.26 Å and 2/3 at 6.69 Å", "energy_meV_per_magnetic_atom": -136}, {"order": "spins opposed in 2/3 of the Ag–Ag pairs at 4.26 Å and 1/3 at 6.69 Å", "energy_meV_per_magnetic_atom": -136}, {"order": "no moments", "energy_meV_per_magnetic_atom": 0}]}, "structure": {"cell": {"a": 6.258, "c": 7.91}, "sites": [["Cs", "1a", 0, 0, 0], ["Cs", "2d", "1/3", "2/3", 0.3618], ["Ag", "2d", "1/3", "2/3", 0.8529], ["F", "3e", 0.5, 0, 0], ["F", "6i", 0.1811, 0.8189, 0.7032]], "relaxed_in": "r²SCAN", "starting_structure": "a calculated one from the Alexandria database"}, "ground_state": {"method": "r²SCAN", "program": "dft", "energy_above_hull_meV_per_atom": 25}, "notes_on_the_results": {"notes": ["By their coarse meshes of k-points, the list's energies can be several meV off.", "Spins are opposed in all of the Ag–Ag pairs at 4.30 Å. The spins form alternating (001) layers, 2.3 to 5.6 Å apart. The pairs that F bridges at over 140° are Ag–F–Ag at 4.30 Å (180°), all opposed.", "This is the lowest state found from 12 collinear starts. The list's distances and energies, per Ag, are from rougher runs with fewer k-points, on the structure relaxed from parallel spins. With the two compared states relaxed and with the full k-points, this state lies 215 meV per Ag below the state without moments. The list leaves out further states, from −11.7 up. In the list, the state at 0 is a metal.", "Without a U, the gap in r²SCAN of a compound with moments on an open d shell can be several times too narrow."]}}